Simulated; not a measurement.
{"formula": "MnV5O12", "space_group": "C2", "property": "electronic permittivity and Born charges", "method": {"name": "HSE06 perturbation theory, with the ions held, on the structure from r²SCAN+U (U = 1.7 eV on Mn and 1 eV on V), in its magnetic order", "program": "dft", "known_error": "In our tests of HSE06 on 15 magnetic insulators, beside four in which it gave no value or didn't finish, the electronic permittivity was typically 6% from the measured one, and no crystal's mean error was much over 10%, except in two compounds of Eu, whose values were 20 and 51% too high."}, "notes": ["The indices and the reflectance, at normal incidence, hold well below the gap and above the vibrations, and the polarisability is by Clausius and Mossotti's relation. A single permittivity is a mean over directions, and the single index and the reflectance follow from the mean electronic permittivity. The principal indices are listed lowest first, and the birefringence is their spread.", "Tensors have x along a and y in the plane of a and b, and a Born tensor is that of the atom at its site's listed position, with a row for each direction of the field. An element's sites are numbered in the structure's order.", "The structure's stability wasn't tested in HSE06.", "The remaining notes are on the crystal's structure and ground state.", "In our tests on oxides, the gap in r²SCAN with a U missed measured ones by 0.5 eV on average, and was about as often too wide as too narrow.", "r²SCAN+U can choose the wrong magnetic order, or give one to a crystal that really has none."], "caution": "Some of these results are doubtful; see the notes after them.", "structure": {"cell": {"a": 10.031, "b": 9.048, "c": 5.798, "beta": 110.53}, "sites": [["Mn", "2a", 0, -0.0004, 0], ["V", "2b", 0, 0.8233, 0.5], ["V", "4c", 0.2002, 0.4991, 0.4878], ["V", "4c", 0.2039, 0.3204, 0.9957], ["O", "4c", 0.1157, 0.8369, 0.8742], ["O", "4c", 0.1185, 0.9878, 0.4044], ["O", "4c", 0.134, 0.4177, 0.1924], ["O", "4c", 0.1391, 0.671, 0.4728], ["O", "4c", 0.1432, 0.3972, 0.6974], ["O", "4c", 0.1539, 0.1462, 0.9825]], "relaxed_in": "r²SCAN+U (U = 1.7 eV on Mn and 1 eV on V)", "starting_structure": "a calculated one from the Alexandria database"}, "values": {"electronic_permittivity": 6.73, "refractive_index": 2.59, "principal_refractive_indices": [2.325, 2.644, 2.79], "birefringence": 0.465, "reflectance_below_the_gap": 0.197, "electronic_polarisability_Å3_per_formula_unit": 38.6, "electronic_permittivity_tensor": [[7.73, 0, 0.35], [0, 6.99, 0], [0.35, 0, 5.46]], "born_charges_e": [{"site": "Mn", "mean": 2.8, "tensor": [[3.18, 0, 0.42], [0, 2.81, 0], [0.22, 0, 2.42]]}, {"site": "V1", "mean": 0.74, "tensor": [[-0.13, 0, 0.06], [0, 0.79, 0], [0.09, 0, 1.57]]}, {"site": "V2", "mean": 4.26, "tensor": [[3.63, -0.39, -1.27], [-0.08, 3.48, 0.44], [-0.86, -0.62, 5.67]]}, {"site": "V3", "mean": 4.53, "tensor": [[3.88, 0.49, -1.05], [-0.18, 4.3, 0.18], [-0.51, 0.26, 5.41]]}, {"site": "O1", "mean": -1.52, "tensor": [[-2.4, 0.14, -0.14], [0.32, -1.07, 0.15], [-0.67, -0.06, -1.09]]}, {"site": "O2", "mean": -1.52, "tensor": [[-2.44, 0.03, -0.93], [-0.87, -0.75, -0.02], [-0.61, -0.11, -1.38]]}, {"site": "O3", "mean": -2.33, "tensor": [[-1.48, 1.16, 1.9], [0.71, -1.69, -2.07], [1.08, -1.86, -3.83]]}, {"site": "O4", "mean": -0.99, "tensor": [[-0.26, 0.73, 0.14], [-0.45, -1.78, 0], [0.21, 0.24, -0.94]]}, {"site": "O5", "mean": -2.54, "tensor": [[-1.08, -0.74, 1.0], [-0.69, -1.43, 1.74], [1.42, 2.55, -5.12]]}, {"site": "O6", "mean": -1.65, "tensor": [[-1.37, -1.67, 0.11], [-0.78, -2.87, -0.04], [-0.21, -0.73, -0.71]]}]}, "ground_state": {"method": "r²SCAN+U", "program": "dft", "energy_above_hull_meV_per_atom": 40, "magnetic_order": "ferromagnetic"}, "notes_on_the_results": {"notes": ["Where the gap without exact exchange is narrow or closed, as it is here, HSE06's electronic permittivity can be far off."]}, "run_times": {"this_property": ["HSE06 single point (18 atoms, 36 k-points, spin-polarised): 11 min on 16 vCPUs (Intel Xeon).", "HSE06 DFPT permittivity and Born charges with their ground state (18 atoms, 36 k-points, further k-points of its own for the field's response, spin-polarised): 12 min on 32 vCPUs (Intel Xeon).", "Together these used 9.5 vCPU-hours."]}}